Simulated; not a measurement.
{"title": "CH₂CH(CH₃)₂* → H* + CH₂C(CH₃)₂(g), at the two atoms of one dimer (Ge–CH₂CH(CH₃)₂ and Ge–H) on Ge(001)-2×1", "sort": "β-hydride elimination", "process": "epitaxy on Ge from the vapour, or its doping, pretreatment or contamination", "equation": "CH₂CH(CH₃)₂* → H* + CH₂C(CH₃)₂(g)", "surface": "Ge(001)-2×1: rows of dimers, eight to a cell. It is clean but for the reacting site. The site is the two atoms of one dimer (Ge and Ge), of which the first bears CH₂CH(CH₃)₂ and the second H. In the equation, * marks a group on the surface.", "series": [{"series": "β-hydride elimination, as the reaction changes (crystal: Ge; face: (001)-2×1; cover of the other sites: none; site: the two atoms of one dimer; other atom's group: H)", "what_changes": "the reaction", "here": "CH₂CH(CH₃)₂* → H* + CH₂C(CH₃)₂(g), at the two atoms of one dimer (Ge–CH₂CH(CH₃)₂ and Ge–H)"}, {"series": "β-hydride elimination, as the crystal changes (reaction: CH₂CH(CH₃)₂* → H* + CH₂C(CH₃)₂(g); face: (001)-2×1; cover of the other sites: none; site: the two atoms of one dimer; other atom's group: H)", "what_changes": "the crystal", "here": "Ge, at the two atoms of one dimer (Ge–CH₂CH(CH₃)₂ and Ge–H)"}, {"series": "β-hydride elimination, as the cover of the other sites changes (reaction: CH₂CH(CH₃)₂* → H* + CH₂C(CH₃)₂(g); crystal: Ge; face: (001)-2×1; other atom's group: H; at the two atoms of one dimer (Ge–CH₂CH(CH₃)₂ and Ge–H))", "what_changes": "the cover of the other sites", "here": "none"}], "method": {"slab": "The slab has 7 atomic layers, and was built at the bulk's r²SCAN+rVV10 lattice constants. Its lowest two layers are held, as is the underside's ending of H. The top's reconstruction and cover were chosen, and weren't tested against others. For this record DFT relaxed all but the 64 held atoms of the slab's 158 (Ge₁₁₂C₄H₄₂), in a periodic cell of 16.00 by 16.00 Å at 90° (2.56 nm²) that is 27.5 Å high.", "dft": "Plane-wave PAW DFT in our DFT code, with a cutoff of 510 eV (around which the plane waves fade out), the single k-point (0.25, 0.25), Gaussian smearing of 0.02 eV and a dipole correction. Each gas is one molecule in a box, at the same cutoff. Structures were converged on r²SCAN+rVV10's own forces, to 0.03 eV/Å unless a doubt says otherwise, by our optimiser, in which a learned potential only chooses the next point. Each energy is then a single point with a search for lower electronic states, magnetic ones included. The values in HSE06-D3(BJ), rev-vdW-DF2 and RPBE are such single points on r²SCAN+rVV10's structures, and not those methods' own minima or saddles. RPBE has no dispersion term, so can put a state that dispersion binds, as it does a large adsorbed molecule, far too high.", "search": "Paths were searched with the potential PET-MAD (PET-MAD-S 1.6, learned from r²SCAN without spin), with D3(BJ) added. From 4 choices of reacting atoms it relaxed 106 poses with the bonds half made, tried to climb from 14 of them to saddles, and drove the bonds from 10 other starts, and found 8 paths, repeats included. The choices were of these sorts: the group's β H atom goes to the Ge atom that bore the alkyl; the group's β H atom goes to a surface Ge atom that is two bonds from its site; the group's β H atom goes to a surface Ge atom that is three or more bonds from its site. 2 of the lowest paths were then tried in DFT. The record gives one that runs downhill from the gas if there is one, and otherwise the lowest, preferring those without side reactions. Each saddle has a negative curvature in DFT, and was followed down on both sides. A lower path, or another reaction altogether, may exist.", "zero_point_terms": "They are harmonic, from the vibrations of 14 atoms at and around the reacting bonds, with all the others held. Each is for r²SCAN+rVV10's own states, and needn't suit a method whose value is between others. None is given for a value whose free molecule isn't wholly among those atoms.", "warnings": "The optimiser's points go through the program's interface for dynamics, which can warn of a trajectory's energy whenever the search jumps to an unrelated structure. A real change of electronic state at a given structure shows against its single point, and is then listed as a doubt."}, "known_errors": ["Too few measurements were found to check this sort of step. Against 2 barriers to ethylene's leaving from ethyl groups on Si(001), with and without Ge, with zero-point terms added and the lowest of our mechanisms for each, r²SCAN+rVV10 was off by 0.06 eV on average (3% of their mean size), and too high in 1. On the same structures the error was 0.17 eV (9%) in HSE06-D3(BJ), 0.16 eV (8%) in rev-vdW-DF2, 0.59 eV (31%) in RPBE. Both references rest on desorption peaks with an assumed prefactor, and are uncertain by about 15%.", "In 94 random steps of this kind, a second search with two to four times the tries found a path more than 0.1 eV lower, or one with no barrier, in 6, where barriers averaged 1.0 eV. Six slower ones hadn't ended, and neither search can find a mechanism that wasn't among its routes.", "On our structures, mostly of non-metals, VASP's single points repeated 133 of r²SCAN+rVV10's barriers to 0.008 eV on average (1% of their mean size), and 159 reaction energies to 0.012 eV (1%). A finer k-mesh moved such values by under 0.01 eV on average (under 1%), and by 0.17 eV at most.", "Energies are electronic ones, extrapolated to no smearing, with no zero-point, thermal or entropy terms and no spin–orbit coupling. They hold for this slab and coverage, and the slab's size wasn't varied for this case."], "reacting_bonds": {"site_and_mechanism": "the group's β H atom goes to a surface Ge atom that is two bonds from its site", "bonds_to_form": ["H156–Ge7"], "bonds_to_break": ["C147–H156"], "bonds_free_to_break_or_stay": ["Ge11–C147", "Ge11–C146"]}, "outcome": "One saddle was found on the path. The path's largest rise is from the surface before the step to the products apart.", "values": [{"quantity": "barrier", "definition": "The energy of the saddle less that of the surface before the step. The path itself starts 0.06 eV above the latter, and no barrier between those two was calculated.", "eV": {"r²SCAN+rVV10": 1.38, "HSE06-D3(BJ)": 1.61, "rev-vdW-DF2": 1.35, "RPBE": 1.35}, "agreement": "The slab's 3 methods with dispersion span 0.26 eV, or 19% of r²SCAN+rVV10's value.", "zero_point_term_to_add_eV": {"r²SCAN+rVV10": -0.18}}, {"quantity": "reverse barrier", "definition": "The energy of the saddle less that of the path's end.", "eV": {"r²SCAN+rVV10": 0.61, "HSE06-D3(BJ)": 0.69, "rev-vdW-DF2": 0.56, "RPBE": 0.5}, "agreement": "The slab's 3 methods with dispersion span 0.13 eV, or 21% of r²SCAN+rVV10's value.", "zero_point_term_to_add_eV": {"r²SCAN+rVV10": -0.05}}, {"quantity": "largest rise", "definition": "Each method's own largest rise from one state to a later one, between the reactants and the products, among the states that it calculated. In r²SCAN+rVV10 it's from the surface before the step to the products apart.", "eV": {"r²SCAN+rVV10": 1.79, "HSE06-D3(BJ)": 1.96, "rev-vdW-DF2": 1.59, "RPBE": 1.35}, "agreement": "The slab's 3 methods with dispersion span 0.37 eV, or 21% of r²SCAN+rVV10's value."}, {"quantity": "reaction energy", "definition": "The energy of the products apart less that of the surface before the step. It's negative where the step releases energy. The surface after was relaxed from this path's end, and may not be in its lowest form.", "eV": {"r²SCAN+rVV10": 1.79, "HSE06-D3(BJ)": 1.96, "rev-vdW-DF2": 1.59, "RPBE": 0.85}, "agreement": "The slab's 3 methods with dispersion agree on the sign, and span 0.37 eV, or 21% of r²SCAN+rVV10's value. RPBE, without dispersion, has the same sign as r²SCAN+rVV10."}, {"quantity": "reaction energy to the lowest product found", "definition": "The same equation's energy, to the lowest product of a separate search over sites and conformers, which a learned potential proposed and DFT relaxed. No path to that product was calculated. This case's series take this value. Its route or site, before it relaxed: the group's β H atom goes to the Ge atom that bore the alkyl. In it Ge11 is bonded to H156, Ge23, Ge27 and Ge12; H156 is bonded to Ge11.", "eV": {"r²SCAN+rVV10": 1.44, "HSE06-D3(BJ)": 1.59, "rev-vdW-DF2": 1.32, "RPBE": 0.56}, "agreement": "The slab's 3 methods with dispersion agree on the sign, and span 0.27 eV, or 19% of r²SCAN+rVV10's value. RPBE, without dispersion, has the same sign as r²SCAN+rVV10."}, {"quantity": "reaction energy before anything leaves", "definition": "The energy of the path's end less that of the surface before the step.", "eV": {"r²SCAN+rVV10": 0.77, "HSE06-D3(BJ)": 0.92, "rev-vdW-DF2": 0.79, "RPBE": 0.84}, "agreement": "The slab's 3 methods with dispersion agree on the sign, and span 0.15 eV, or 19% of r²SCAN+rVV10's value. RPBE, without dispersion, has the same sign as r²SCAN+rVV10.", "zero_point_term_to_add_eV": {"r²SCAN+rVV10": -0.12}}, {"quantity": "desorption energy of what leaves", "definition": "The energy of the products apart less that of the path's end. It includes the surface's relaxation afterwards, and no barrier to it was searched for.", "eV": {"r²SCAN+rVV10": 1.01, "HSE06-D3(BJ)": 1.04, "rev-vdW-DF2": 0.79, "RPBE": 0.01}, "agreement": "The slab's 3 methods with dispersion agree on the sign, and span 0.25 eV, or 25% of r²SCAN+rVV10's value."}], "rate_constants": {"about": "log₁₀ of rates in s⁻¹ over one saddle at one site, by harmonic transition-state theory. Each takes its method's energies, and r²SCAN+rVV10's quantum vibrations of the atoms that the zero-point terms cover, with those under 50 cm⁻¹ raised to that. The spread is that of the methods with dispersion. It isn't the whole error, since tunnelling, other paths, anharmonic motion and the other atoms' entropy are left out. None is given where a barrier is too low for the theory, or from a molecule that the method binds by under 3kT. They haven't been checked against measurements, and aren't rates of growth or etching.", "tables": [{"of": "From the surface before the step over the saddle. The products lie above this saddle, so the whole step can be far slower.", "rates": [{"celsius": 300, "log10_per_second": {"r²SCAN+rVV10": 2.3, "HSE06-D3(BJ)": 0.3, "rev-vdW-DF2": 2.6, "RPBE": 2.6}, "spread_in_decades": 2.3}, {"celsius": 400, "log10_per_second": {"r²SCAN+rVV10": 3.9, "HSE06-D3(BJ)": 2.2, "rev-vdW-DF2": 4.2, "RPBE": 4.2}, "spread_in_decades": 2.0}, {"celsius": 500, "log10_per_second": {"r²SCAN+rVV10": 5.2, "HSE06-D3(BJ)": 3.7, "rev-vdW-DF2": 5.4, "RPBE": 5.4}, "spread_in_decades": 1.7}]}, {"of": "Backwards from the path's end over the saddle. The molecule can desorb instead, so this doesn't rank gases by how readily they react.", "rates": [{"celsius": 300, "log10_per_second": {"r²SCAN+rVV10": 7.8, "HSE06-D3(BJ)": 7.1, "rev-vdW-DF2": 8.3, "RPBE": null}, "spread_in_decades": 1.2}, {"celsius": 400, "log10_per_second": {"r²SCAN+rVV10": 8.6, "HSE06-D3(BJ)": 7.9, "rev-vdW-DF2": 9.0, "RPBE": null}, "spread_in_decades": 1.1}, {"celsius": 500, "log10_per_second": {"r²SCAN+rVV10": 9.1, "HSE06-D3(BJ)": 8.6, "rev-vdW-DF2": 9.5, "RPBE": null}, "spread_in_decades": 0.9}]}]}, "states": {"about": "All of these are r²SCAN+rVV10's, unless a key names another method. An atom's number is its place in the cell, and a bonded neighbour is any atom within about 1.3 times the sum of the covalent radii, which at a saddle can be a mere contact. Energies count from the surface before the step, with any arriving gas far away. An imaginary wavenumber is from DFT's curvature along a direction that the optimiser's model gave, so its size is a lower limit. Stiff vibrations are the harmonic ones above 1300 cm⁻¹, of the atoms around the reacting bonds alone. Bader's charges are left out where their basins were doubtful, and on a slab with covalent bonds between like atoms, where their signs can mislead. Löwdin's are on another scale, and are too positive by the electrons that their orbitals miss, as their mean shows. A slab's gap and edges are those of the whole thin slab at its k-points, surface states and underside included, so they aren't the material's own. Those points omit Γ, so they can overstate even the slab's gap, and serve only to compare states. Where a molecule has no bound empty level, its LUMO is a state of its box. The dipole is the whole cell's, and is positive where its positive end is on top.", "in_order": [{"state": "the surface before the step", "is": "a minimum", "energy_eV": 0.0, "lengths_Å": {"H156–Ge7": 4.79, "C147–H156": 1.1, "Ge11–C147": 2.94, "Ge11–C146": 1.98}, "stiff_vibrations_per_cm": [1341, 1347, 1442, 2931, 3019, 3070], "bonded_neighbours_Å": {"Ge7": "Ge19 2.44, Ge23 2.44, Ge8 2.51", "Ge11": "C146 1.98, Ge23 2.46, Ge27 2.46, Ge12 2.50", "C146": "H158 1.09, H157 1.09, C147 1.54, Ge11 1.98", "C147": "H156 1.10, C152 1.52, C148 1.53, C146 1.54", "H156": "C147 1.10"}, "loewdin_charges_e": {"Ge7": 0.2, "Ge11": 0.29, "C146": -0.47, "C147": -0.05, "H156": 0.14, "mean of all atoms": 0.03}, "gap_eV": {"r²SCAN+rVV10": 0.74, "HSE06-D3(BJ)": 1.1}, "band_edges_from_the_vacuum_eV": {"r²SCAN+rVV10": {"highest_filled": -5.01, "lowest_empty": -4.27}, "HSE06-D3(BJ)": {"highest_filled": -5.11, "lowest_empty": -4.02}}, "dipole_e_Å": 0.09}, {"state": "the path's start", "is": "a minimum", "energy_eV": 0.06, "lengths_Å": {"H156–Ge7": 3.23, "C147–H156": 1.1, "Ge11–C147": 2.97, "Ge11–C146": 1.99}}, {"state": "the saddle", "is": "a saddle", "energy_eV": 1.38, "lengths_Å": {"H156–Ge7": 1.61, "C147–H156": 1.93, "Ge11–C147": 3.14, "Ge11–C146": 2.16}, "angles_deg": {"C147–H156–Ge7": 154}, "imaginary_wavenumber_per_cm": 450, "stiff_vibrations_per_cm": [1319, 1343, 1475, 1704, 3052, 3137], "bonded_neighbours_Å": {"Ge7": "H156 1.61, Ge23 2.43, Ge19 2.50, Ge8 2.56", "Ge11": "C146 2.16, Ge23 2.42, Ge27 2.48, Ge12 2.51", "C146": "H158 1.09, H157 1.09, C147 1.42, Ge11 2.16", "C147": "C146 1.42, C148 1.49, C152 1.49", "H156": "Ge7 1.61"}, "loewdin_charges_e": {"Ge7": 0.08, "Ge11": 0.25, "C146": -0.45, "C147": 0.23, "H156": -0.06, "mean of all atoms": 0.03}, "gap_eV": {"r²SCAN+rVV10": 0.72, "HSE06-D3(BJ)": 1.07}, "dipole_e_Å": 0.58}, {"state": "the path's end", "is": "a minimum", "energy_eV": 0.77, "lengths_Å": {"H156–Ge7": 1.55, "C147–H156": 3.57, "Ge11–C147": 2.7, "Ge11–C146": 2.32}, "stiff_vibrations_per_cm": [1347, 1418, 1559, 1986, 3112, 3210], "bonded_neighbours_Å": {"Ge7": "H156 1.55, Ge19 2.46, Ge23 2.47, Ge8 2.58", "Ge11": "C146 2.32, Ge27 2.46, Ge23 2.47, Ge12 2.51", "C146": "H158 1.08, H157 1.09, C147 1.37, Ge11 2.32", "C147": "C146 1.37, C148 1.49, C152 1.49", "H156": "Ge7 1.55"}, "loewdin_charges_e": {"Ge7": 0.04, "Ge11": 0.23, "C146": -0.35, "C147": 0.21, "H156": -0.06, "mean of all atoms": 0.03}, "gap_eV": {"r²SCAN+rVV10": 0.71, "HSE06-D3(BJ)": 1.06}, "dipole_e_Å": 0.51}, {"state": "the surface after the step", "is": "a minimum", "lengths_Å": {"H156–Ge7": 1.55}, "stiff_vibrations_per_cm": [2023], "bonded_neighbours_Å": {"Ge7": "H156 1.55, Ge23 2.47, Ge19 2.47, Ge8 2.58", "Ge11": "Ge23 2.42, Ge27 2.42, Ge12 2.51", "H156": "Ge7 1.55"}, "loewdin_charges_e": {"Ge7": 0.08, "Ge11": 0.22, "H156": -0.03, "mean of all atoms": 0.03}, "gap_eV": {"r²SCAN+rVV10": 0.71, "HSE06-D3(BJ)": 1.06}, "band_edges_from_the_vacuum_eV": {"r²SCAN+rVV10": {"highest_filled": -5.13, "lowest_empty": -4.42}, "HSE06-D3(BJ)": {"highest_filled": -5.23, "lowest_empty": -4.17}}, "dipole_e_Å": -0.12}, {"state": "the leaving gas", "is": "a molecule of C₄H₈", "stiff_vibrations_per_cm": [1327, 1445, 1693, 3127, 3209], "bonded_neighbours_Å": {"C146": "H157 1.08, H158 1.08, C147 1.33", "C147": "C146 1.33, C148 1.50, C152 1.50"}, "loewdin_charges_e": {"C146": -0.36, "C147": 0.1, "mean of all atoms": 0.04}, "homo_lumo_gap_eV": {"r²SCAN+rVV10": 5.79, "HSE06-D3(BJ)": 6.18}}]}, "structures": {"about": "Positions in Å of the reacting groups and the atoms that hold them, with the vacuum along +z. The slab is periodic in its plane, so two bonded atoms may be printed a cell apart. The minima and saddles are r²SCAN+rVV10's.", "the path's start": "Ge7 9.04 3.96 14.93; Ge8 11.42 4.02 15.74; Ge11 8.80 8.00 15.36; Ge12 11.30 8.00 15.29; Ge19 8.09 1.86 14.14; Ge23 8.11 6.04 14.05; Ge27 8.10 9.97 14.06; C146 8.11 8.03 17.22; C147 7.73 6.66 17.78; C148 7.77 6.67 19.31; H149 7.48 5.70 19.71; H150 8.77 6.91 19.67; H151 7.08 7.42 19.70; C152 6.34 6.24 17.29; H153 6.09 5.23 17.63; H154 5.58 6.93 17.68; H155 6.28 6.25 16.20; H156 8.46 5.91 17.43; H157 8.92 8.48 17.81; H158 7.26 8.71 17.26", "the saddle": "Ge7 8.92 4.08 15.23; Ge8 11.43 4.05 15.76; Ge11 8.83 7.83 15.16; Ge12 11.34 7.96 15.26; Ge19 8.11 1.95 14.22; Ge23 8.14 5.92 13.84; Ge27 8.08 9.95 14.12; C146 8.00 7.54 17.13; C147 7.83 6.24 17.69; C148 8.86 5.74 18.64; H149 8.79 4.66 18.81; H150 9.87 5.97 18.29; H151 8.72 6.25 19.60; C152 6.46 5.66 17.71; H153 6.45 4.60 17.96; H154 5.87 6.20 18.47; H155 5.95 5.81 16.76; H156 8.27 4.75 16.53; H157 8.74 8.15 17.65; H158 7.06 8.06 16.95", "the path's end": "Ge7 8.86 3.93 15.35; Ge8 11.40 4.01 15.81; Ge11 8.86 8.03 15.12; Ge12 11.37 8.00 15.26; Ge19 8.14 1.93 14.12; Ge23 8.10 5.91 14.08; Ge27 8.09 10.06 13.97; C146 8.07 8.69 17.19; C147 7.90 7.38 17.56; C148 8.99 6.60 18.20; H149 9.22 5.70 17.63; H150 9.90 7.19 18.32; H151 8.65 6.26 19.18; C152 6.59 6.70 17.37; H153 6.71 5.72 16.89; H154 6.16 6.50 18.35; H155 5.89 7.30 16.79; H156 8.10 3.91 16.71; H157 8.96 9.23 17.51; H158 7.22 9.28 16.89"}, "run_times": ["relaxations with the learned potential PET-MAD and D3(BJ) (158 atoms): 134 s on 8 vCPUs (AMD EPYC).", "r²SCAN+rVV10 relaxation in our DFT code, with the learned potential PET-MAD choosing the steps, 10 runs (146 to 158 atoms): 152 to 1,909 s each on 16 vCPUs (AMD EPYC, Intel Xeon).", "r²SCAN+rVV10 single point in our DFT code, with a search for lower electronic states, 11 runs (146 to 158 atoms): 235 to 1,046 s each on 16 vCPUs (AMD EPYC, AMD EPYC 9755, Intel Xeon).", "search for the step's paths with the learned potential PET-MAD and D3(BJ) (158 atoms): 3,034 s on 16 vCPUs (AMD EPYC).", "r²SCAN+rVV10 search for saddles and their ends in our DFT code, with the learned potential PET-MAD choosing the steps (158 atoms): 3,524 s on 16 vCPUs (Intel Xeon).", "search for the lowest product with the learned potential PET-MAD and D3(BJ) (158 atoms): 351 s on 16 vCPUs (AMD EPYC).", "r²SCAN+rVV10 relaxation of a molecule in our DFT code, with the learned potential PET-MAD choosing the steps (12 atoms): 40 s on 8 vCPUs (Intel Xeon).", "r²SCAN+rVV10 single point of a molecule in our DFT code, with a search for lower electronic states (12 atoms): 67 s on 8 vCPUs (AMD EPYC 9755).", "rev-vdW-DF2 single point in our DFT code, with a search for lower electronic states, 2 runs (146 to 158 atoms): 132 to 230 s each on 16 vCPUs (AMD EPYC).", "RPBE single point in our DFT code, with a search for lower electronic states, 2 runs (146 to 158 atoms): 179 to 209 s each on 16 vCPUs (AMD EPYC).", "HSE06-D3(BJ) single point in our DFT code, with a search for lower electronic states, 2 runs (146 to 158 atoms): 40 to 43 s each on one H100.", "rev-vdW-DF2 single point of a molecule in our DFT code, with a search for lower electronic states (12 atoms): 24 s on 8 vCPUs (AMD EPYC).", "RPBE single point of a molecule in our DFT code, with a search for lower electronic states (12 atoms): 36 s on 8 vCPUs (Intel Xeon).", "HSE06-D3(BJ) single point of a molecule in our DFT code, with a search for lower electronic states (12 atoms): 28 s on 8 vCPUs (AMD EPYC).", "rev-vdW-DF2 single points on 3 structures in our DFT code, with a search for lower electronic states (158 atoms): 774 s on 16 vCPUs (AMD EPYC).", "RPBE single points on 3 structures in our DFT code, with a search for lower electronic states (158 atoms): 1,644 s on 16 vCPUs (Intel Xeon).", "HSE06-D3(BJ) single points on 3 structures in our DFT code, with a search for lower electronic states (158 atoms): 134 s on one H100.", "r²SCAN+rVV10 force constants by finite differences in our DFT code, 4 runs (146 to 158 atoms): 1,489 to 5,054 s each on 16 vCPUs (AMD EPYC, Intel Xeon).", "r²SCAN+rVV10 force constants by finite differences in our DFT code (12 atoms): 134 s on 8 vCPUs (AMD EPYC)."]}